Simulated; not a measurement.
{"formula": "Y2O3", "space_group": "C2/m", "property": "spin–orbit splittings at the band edges", "method": {"name": "r²SCAN with spin–orbit coupling", "program": "dft", "known_error": "In our tests on 11 semiconductors with no atom heavier than tellurium, r²SCAN's split-off energies were typically 5% under the measured ones (in Carrier and Wei, arXiv:cond-mat/0403409), while its gaps are usually too narrow, and its spin splittings have had only one test against measurement (Sakano et al., arXiv:1205.3005)."}, "notes": ["The bands, and so the gap, were made self-consistent with spin–orbit coupling, with no atom moved.", "The crystal has an inversion, which with time reversal keeps every level twofold, so no band's spins are split.", "Coordinates of k are in the reciprocal axes of the conventional cell.", "The remaining notes are on the crystal's structure and ground state.", "A real form can lie above another if it is made at high pressure or temperature. DFT can also misrank two forms, as r²SCAN puts rutile above anatase, and hcp Co above bcc.", "The gap in r²SCAN is typically 20 to 30% too narrow, by our tests."], "caution": "The crystal's structure or ground state is in some doubt; see the notes after the results.", "values": {"r²SCAN_gap_without_the_coupling_eV": 4.59, "r²SCAN_gap_with_the_coupling_eV": 4.58, "valence_top_at": "Γ", "conduction_bottom_at": "zone-boundary point k = (1, 0, 0)", "valence_spin_splitting_meV": 0, "valence_spin_splitting_coefficient_α_eV_Å": 0, "conduction_spin_splitting_meV": 0, "conduction_spin_splitting_coefficient_α_eV_Å": 0}, "measured": ["Measured on Y2O3 (cubic, Ia-3): band gap 5.6 eV.", "Measured on Y2O3 (Ia-3): band gap 5.6 eV (approximate)."], "structure": {"cell": {"a": 13.947, "b": 3.489, "c": 8.613, "beta": 100.2}, "sites": [["Y", "4i", 0.1353, 0, 0.4875], ["Y", "4i", 0.1906, 0, 0.137], ["Y", "4i", 0.4671, 0, 0.1866], ["O", "2a", 0, 0, 0], ["O", "4i", 0.0291, 0, 0.6569], ["O", "4i", 0.2934, 0, 0.3767], ["O", "4i", 0.3254, 0, 0.0302], ["O", "4i", 0.3724, 0, 0.7177]], "relaxed_in": "r²SCAN", "starting_structure": "a calculated one from the Materials Project"}, "ground_state": {"method": "r²SCAN", "program": "dft", "energy_above_hull_meV_per_atom": 34, "magnetic_order": "none"}, "notes_on_the_results": {"notes": ["Without the coupling, neither edge is a threefold level that lies clear of the other bands, so no split-off energy is given.", "The remaining notes are on the crystal's structure and ground state.", "The crystal lies 34 meV per atom above another structure of this formula, a measured one (COD 1513300) in space group Ia-3."]}, "run_times": {"this_property": ["r²SCAN+SOC single point with band energies (15 atoms, 60 k-points, with a search for the band edges): 3.7 min on 16 vCPUs (Intel Xeon)."]}}